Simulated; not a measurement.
{"material": "amorphous SiO₂/largely crystalline HfO₂ with an oxide layer of 50% Mo and 50% Pr", "family": "dipole layers between amorphous silica and largely crystalline hafnia", "design": {"dopant": "Pr", "codopant": "Mo", "share": 50}, "added_cations_1e14_per_cm2": {"Mo": 3.63, "Pr": 3.63}, "method": "Learned potentials made this structure. NEP89 quenched the two films, and PET-MAD relaxed them, and then, with every mass set to 25 u, melted the middle of the stack at 5000 K, held it at 3200 K for 4.5 ps, cooled it to 1400 K in 9 ps and then to 100 K, and relaxed it. r²SCAN in our DFT code at 500 eV (PAW, Γ point, dipole correction) then relaxed it for up to 12 steps, towards 0.12 eV/Å. Atoms tagged 0 stayed where the potentials put them, and those tagged 2 moved as one body. The undoped stacks' and crystalline oxides' values were calculated beforehand in our DFT code, with the same PAW files. A threshold shift is the vacuum step of a blank, which is the same stack with a layer of HfO₂, less this stack's. The learned potential is poor for open 4f shells, so it melted La in place of Pr, and only the DFT relaxation tells the two apart. There Pr is trivalent, with its 4f electrons held in the core, so their levels are left out of the gap.", "check_against_measurements": "This method missed its check: for six elements, differences between mean shifts were 0.32 V off, where 0.25 was allowed and predicting no change gives 0.44. That supports a large change's direction, and not its size. The other quantities are unchecked. No measured shift was compared for Mo. No measured shift was compared for Pr.", "limits": "There is no silicon channel, gate metal or fixed charge, and the layer was put at the interface by hand. The potentials have no explicit long-range electrostatics. PET-MAD's energies favour large dipoles more than r²SCAN's do, so it probably exaggerates differences between layers. The slab's free faces can set its gap. The melt's height is fixed by an assumed volume for each oxide, which the added thickness mostly repeats.", "note": "This is one small glass. Its step scatters from glass to glass by 0.6 to 1.2 V, depending on the layer, so only the mean of many is a prediction. A state's shares are as our DFT code divides it among the atoms, and another division would give other shares.", "caution": "Some of these results are doubtful; see the notes after them.", "zero_of_the_shifts": "The blank only adds HfO₂ to HfO₂, which should shift nothing, yet its vacuum step lies 0.26 ± 0.05 V from that of the stack with no layer, for an unknown cause. So the zero of these shifts is unsure by about that much, and those from the blank were mostly more negative than the measured ones.", "threshold_shift_of_all_cells_V": {"mean": -0.447, "standard_error": 0.077, "cells": 127, "mean_from_the_stack_with_no_layer": -0.185}, "r2SCAN": {"vacuum_step_hafnia_less_silica_eV": -2.115, "slab_gap_eV": 2.069, "highest_filled_state_shares": {"O": 0.95, "Si": 0.04, "Hf": 0.0, "Pr": 0.01, "Mo": 0.0}, "lowest_empty_state_shares": {"O": 0.38, "Si": 0.0, "Hf": 0.05, "Pr": 0.01, "Mo": 0.56}, "threshold_shift_V": 0.523, "largest_force_left_eV_per_angstrom": 0.108, "dopants": {"Mo": {"effective_coordination_number": 4.24, "oxygen_bond_angstrom": 1.805, "share_of_its_oxygens_on_Si": 0.0, "share_of_its_oxygens_on_Hf": 0.72}, "Pr": {"effective_coordination_number": 5.29, "oxygen_bond_angstrom": 2.424, "share_of_its_oxygens_on_Si": 0.45, "share_of_its_oxygens_on_Hf": 0.3}}, "Si_O_Si_bridges": 44, "oxygens_on_one_Si": 8, "O_O_bonds": 0}, "structure_from_the_learned_potentials": {"cell_angstrom": [10.5, 10.5, 30.0], "elements": "O O O Si O O Si O O Si Si Si O O Si Si O Si O Si O Si Si Si O O Si O Si O O O Si Si O O Si O O Si O O Si O O O O O O O O O O Si O Si Si O O Si O O O O O O O O Si O O O O O O O Hf Hf Hf Hf Hf Hf O Hf O Hf O O O O Hf O Hf O O O Hf O O Hf O O O O O O Hf Hf O O O O Hf Hf O O O O O O O O O O Hf O O O O O Hf Hf Hf Hf O Hf O Hf O O O O O Hf O O O O Pr Mo O O O Pr Mo O Mo O Pr O O O O Pr O O Mo O O O", "tags": "10010000100000111011110111110010001010000100001011110011000110000111010121122221211111121222112222112211111121212121211121222121221122221212122111111111111111111111111111", "positions_angstrom": [[1.293, 8.886, 12.318], [1.394, 6.51, 7.387], [8.62, 4.161, 5.13], [2.264, 7.531, 12.355], [8.257, 10.079, 8.67], [5.277, 7.773, 5.602], [3.845, 8.242, 6.17], [9.301, 0.424, 6.568], [5.063, 8.289, 10.157], [4.896, 7.31, 8.88], [1.675, 0.043, 8.756], [8.517, 4.153, 8.258], [9.757, 8.275, 7.301], [2.667, 0.768, 7.718], [8.607, 10.313, 10.21], [7.306, 2.48, 10.969], [6.06, 1.957, 11.878], [6.628, 7.547, 6.456], [4.205, 5.919, 9.472], [4.573, 1.416, 11.477], [4.225, 1.871, 9.944], [7.764, 8.302, 12.109], [4.367, 3.67, 6.173], [4.955, 8.732, 11.728], [1.725, 6.682, 13.591], [10.17, 5.504, 11.622], [9.357, 6.212, 10.427], [2.246, 6.765, 10.937], [2.022, 5.938, 6.005], [6.277, 7.185, 8.023], [7.558, 9.613, 11.174], [3.202, 4.806, 6.038], [3.911, 0.792, 6.708], [8.727, 9.536, 7.219], [6.562, 2.749, 9.482], [3.847, 7.892, 7.774], [0.856, 10.159, 11.413], [3.892, 2.138, 5.75], [4.679, 3.568, 7.762], [0.535, 7.675, 8.108], [0.061, 2.708, 6.299], [8.261, 3.504, 11.707], [7.195, 4.681, 5.8], [7.486, 8.92, 6.388], [1.434, 8.998, 8.352], [0.747, 5.16, 5.288], [0.384, 0.799, 12.434], [3.81, 9.864, 5.927], [10.343, 7.032, 9.434], [10.083, 9.716, 10.5], [6.221, 8.154, 12.58], [3.395, 2.072, 12.374], [7.202, 4.192, 7.338], [10.064, 4.243, 5.95], [8.2, 7.119, 11.085], [2.965, 5.354, 10.462], [5.148, 2.332, 8.69], [7.341, 6.294, 5.739], [0.371, 0.977, 8.554], [2.948, 3.589, 12.87], [2.003, 0.121, 10.34], [2.702, 7.331, 5.415], [9.688, 4.899, 7.401], [8.979, 2.593, 8.374], [5.714, 4.137, 5.322], [1.876, 4.298, 9.939], [3.617, 4.685, 11.85], [8.594, 5.0, 9.608], [9.943, 1.676, 7.423], [3.753, 8.076, 12.572], [5.21, 1.019, 7.704], [4.66, 10.324, 11.714], [9.978, 0.871, 24.87], [2.706, 7.434, 20.282], [8.524, 7.513, 17.325], [1.229, 3.264, 22.854], [2.981, 4.682, 23.335], [1.228, 2.019, 24.442], [8.234, 7.264, 24.445], [6.517, 7.854, 17.93], [6.481, 4.683, 23.335], [9.814, 0.492, 19.306], [4.464, 1.108, 17.624], [8.496, 3.202, 20.718], [4.832, 4.199, 19.049], [3.701, 2.258, 15.774], [7.953, 9.632, 19.026], [8.24, 8.513, 22.863], [2.766, 9.747, 17.682], [1.23, 5.792, 23.055], [9.981, 9.928, 23.348], [1.232, 8.513, 22.862], [3.288, 0.45, 19.399], [10.01, 4.537, 21.257], [9.984, 8.56, 24.824], [2.98, 8.562, 24.818], [8.23, 2.017, 24.44], [2.978, 3.314, 24.81], [4.952, 9.511, 19.1], [4.623, 8.328, 20.74], [9.979, 3.313, 24.815], [4.729, 0.543, 23.051], [9.843, 9.862, 21.234], [8.223, 4.134, 19.055], [5.173, 1.397, 20.14], [0.262, 4.2, 16.078], [4.56, 3.216, 20.725], [1.204, 3.522, 20.697], [4.732, 5.796, 23.047], [6.407, 6.006, 17.356], [6.478, 3.313, 24.806], [8.397, 0.906, 14.885], [2.978, 9.93, 23.344], [6.464, 0.62, 18.755], [2.985, 6.119, 24.863], [2.959, 3.597, 17.096], [8.232, 0.54, 23.056], [5.1, 6.907, 19.407], [10.301, 2.077, 20.526], [2.979, 4.528, 21.207], [2.98, 0.873, 24.866], [7.488, 6.978, 19.736], [1.228, 0.541, 23.057], [4.727, 3.27, 22.852], [6.479, 9.931, 23.344], [6.493, 4.185, 21.143], [6.482, 6.12, 24.862], [1.709, 1.753, 15.995], [8.236, 3.264, 22.854], [8.232, 5.793, 23.051], [8.297, 8.49, 20.692], [6.61, 5.2, 19.142], [4.728, 2.019, 24.436], [4.733, 7.266, 24.442], [9.98, 6.118, 24.868], [9.981, 4.679, 23.34], [7.974, 1.424, 19.91], [1.232, 7.265, 24.446], [6.243, 9.799, 16.994], [6.483, 8.562, 24.815], [3.175, 9.811, 21.168], [4.731, 8.518, 22.859], [6.477, 0.873, 24.864], [1.191, 8.679, 20.676], [5.684, 2.15, 15.133], [1.108, 6.953, 17.726], [1.217, 4.138, 18.772], [10.145, 7.948, 19.681], [10.441, 5.532, 13.909], [1.057, 3.1, 17.131], [1.276, 10.385, 19.602], [2.743, 2.191, 20.188], [8.104, 3.696, 15.239], [0.072, 3.156, 11.022], [4.288, 9.703, 16.761], [8.837, 8.504, 13.286], [7.402, 2.186, 15.614], [8.496, 1.36, 10.613], [10.172, 10.004, 14.326], [10.467, 7.912, 15.509], [3.857, 0.005, 15.259], [4.568, 7.918, 16.8], [10.371, 1.962, 17.888], [3.138, 5.858, 18.437], [7.28, 1.922, 17.397], [1.315, 3.724, 12.922], [10.233, 7.993, 17.274], [6.454, 9.272, 21.256], [10.253, 9.775, 17.486], [3.466, 3.633, 14.4]]}, "structure_after_r2SCAN": {"cell_angstrom": [10.5, 10.5, 30.0], "elements": "O O O Si O O Si O O Si Si Si O O Si Si O Si O Si O Si Si Si O O Si O Si O O O Si Si O O Si O O Si O O Si O O O O O O O O O O Si O Si Si O O Si O O O O O O O O Si O O O O O O O Hf Hf Hf Hf Hf Hf O Hf O Hf O O O O Hf O Hf O O O Hf O O Hf O O O O O O Hf Hf O O O O Hf Hf O O O O O O O O O O Hf O O O O O Hf Hf Hf Hf O Hf O Hf O O O O O Hf O O O O Pr Mo O O O Pr Mo O Mo O Pr O O O O Pr O O Mo O O O", "tags": "10010000100000111011110111110010001010000100001011110011000110000111010121122221211111121222112222112211111121212121211121222121221122221212122111111111111111111111111111", "positions_angstrom": [[1.26, 8.88, 12.324], [1.394, 6.51, 7.387], [8.62, 4.161, 5.13], [2.261, 7.525, 12.333], [8.257, 10.079, 8.67], [5.277, 7.773, 5.602], [3.845, 8.242, 6.17], [9.301, 0.424, 6.568], [5.076, 8.289, 10.149], [4.896, 7.31, 8.88], [1.675, 0.043, 8.756], [8.517, 4.153, 8.258], [9.757, 8.275, 7.301], [2.667, 0.768, 7.718], [8.617, 10.322, 10.206], [7.298, 2.477, 10.971], [6.049, 1.955, 11.871], [6.628, 7.547, 6.456], [4.182, 5.925, 9.433], [4.563, 1.426, 11.46], [4.207, 1.892, 9.935], [7.74, 8.273, 12.086], [4.367, 3.67, 6.173], [4.942, 8.746, 11.709], [1.8, 6.648, 13.565], [10.14, 5.515, 11.632], [9.348, 6.212, 10.42], [2.234, 6.801, 10.892], [2.022, 5.938, 6.005], [6.277, 7.185, 8.023], [7.594, 9.625, 11.203], [3.202, 4.806, 6.038], [3.911, 0.792, 6.708], [8.727, 9.536, 7.219], [6.562, 2.738, 9.48], [3.847, 7.892, 7.774], [0.871, 10.157, 11.392], [3.892, 2.138, 5.75], [4.679, 3.568, 7.762], [0.535, 7.675, 8.108], [0.061, 2.708, 6.299], [8.234, 3.499, 11.736], [7.195, 4.681, 5.8], [7.486, 8.92, 6.388], [1.434, 8.998, 8.352], [0.747, 5.16, 5.288], [0.402, 0.809, 12.398], [3.81, 9.864, 5.927], [10.332, 7.035, 9.432], [10.094, 9.72, 10.486], [6.2, 8.162, 12.569], [3.386, 2.077, 12.364], [7.202, 4.192, 7.338], [10.064, 4.243, 5.95], [8.159, 7.115, 11.032], [2.921, 5.378, 10.391], [5.148, 2.332, 8.69], [7.341, 6.294, 5.739], [0.371, 0.977, 8.554], [2.956, 3.624, 12.793], [2.028, 0.103, 10.335], [2.702, 7.331, 5.415], [9.688, 4.899, 7.401], [8.979, 2.593, 8.374], [5.714, 4.137, 5.322], [1.805, 4.339, 9.888], [3.599, 4.686, 11.74], [8.61, 4.971, 9.623], [9.943, 1.676, 7.423], [3.731, 8.119, 12.55], [5.21, 1.019, 7.704], [4.656, 10.335, 11.679], [10.353, 0.989, 24.705], [3.078, 7.606, 20.06], [8.882, 7.616, 17.253], [1.603, 3.382, 22.69], [3.356, 4.8, 23.171], [1.603, 2.137, 24.277], [8.609, 7.382, 24.28], [6.884, 8.014, 17.79], [6.855, 4.801, 23.17], [10.216, 0.663, 19.097], [4.896, 1.28, 17.467], [8.878, 3.33, 20.551], [5.203, 4.387, 18.909], [4.088, 2.475, 15.627], [8.268, 9.762, 18.858], [8.615, 8.631, 22.698], [3.158, 10.013, 17.462], [1.605, 5.91, 22.89], [10.356, 10.046, 23.183], [1.607, 8.632, 22.697], [3.671, 0.614, 19.204], [10.382, 4.674, 21.094], [10.359, 8.678, 24.66], [3.355, 8.68, 24.653], [8.604, 2.135, 24.275], [3.353, 3.432, 24.646], [5.319, 9.669, 18.94], [4.988, 8.496, 20.576], [10.354, 3.431, 24.651], [5.104, 0.662, 22.887], [10.232, 9.989, 21.075], [8.595, 4.262, 18.893], [5.549, 1.558, 19.975], [0.712, 4.393, 15.948], [4.923, 3.374, 20.548], [1.586, 3.688, 20.516], [5.106, 5.914, 22.882], [6.735, 6.159, 17.222], [6.852, 3.431, 24.641], [8.617, 1.147, 14.654], [3.353, 10.048, 23.18], [6.834, 0.788, 18.57], [3.36, 6.237, 24.699], [3.391, 3.83, 16.951], [8.607, 0.658, 22.891], [5.497, 7.071, 19.282], [10.687, 2.22, 20.364], [3.351, 4.652, 21.077], [3.354, 0.992, 24.702], [7.875, 7.115, 19.616], [1.602, 0.66, 22.892], [5.102, 3.388, 22.687], [6.854, 10.049, 23.179], [6.874, 4.323, 20.987], [6.856, 6.238, 24.698], [2.143, 1.932, 15.96], [8.61, 3.382, 22.689], [8.607, 5.911, 22.887], [8.661, 8.665, 20.516], [6.998, 5.353, 19.006], [5.103, 2.138, 24.271], [5.108, 7.384, 24.277], [10.355, 6.236, 24.703], [10.356, 4.797, 23.175], [8.368, 1.56, 19.718], [1.606, 7.383, 24.282], [6.626, 9.953, 16.826], [6.857, 8.68, 24.651], [3.528, 9.965, 20.999], [5.106, 8.636, 22.695], [6.852, 0.991, 24.7], [1.573, 8.838, 20.488], [6.076, 2.61, 15.019], [1.547, 7.198, 17.544], [1.648, 4.388, 18.634], [10.514, 8.168, 19.442], [10.441, 5.558, 13.906], [1.487, 3.307, 17.022], [1.654, 10.531, 19.404], [3.111, 2.364, 19.952], [8.625, 3.961, 15.129], [0.038, 3.181, 11.032], [4.697, 9.885, 16.563], [8.802, 8.397, 13.289], [7.791, 2.482, 15.455], [8.504, 1.37, 10.608], [10.161, 9.954, 14.199], [10.693, 7.959, 15.383], [4.343, 0.234, 15.067], [4.897, 8.08, 16.669], [10.777, 2.167, 17.774], [3.589, 6.089, 18.154], [7.696, 2.081, 17.207], [1.329, 3.732, 12.915], [10.584, 8.14, 17.152], [6.821, 9.426, 21.095], [10.548, 9.949, 17.237], [3.643, 3.758, 14.249]]}, "notes_on_the_results": {"known_limit": "Where our DFT code holds a lanthanide's 4f shell in the core, it uses pslibrary's PAW files with an added f projector. That projector was set by agreement with VASP, so a repeat in VASP isn't wholly independent. "}, "run_times": ["melt and quench of 2 cells with the learned potential PET-MAD, 64 runs (170 atoms): 4,188 to 8,327 s each on 4 vCPUs (AMD EPYC).", "r²SCAN relaxation in our DFT code, 128 runs (170 atoms): 178 to 1,289 s each on 16 vCPUs (AMD EPYC, Intel Xeon).", "HSE06 single point in our DFT code, 4 runs (170 atoms): 519 to 1,327 s each on 16 vCPUs (AMD EPYC, Intel Xeon)."]}